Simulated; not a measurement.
{"material": "amorphous Si₄₁H₃₈N₂₁ at 2.170 g/cm³", "nominal_atomic_percent": {"H": 38.0, "N": 21.0, "Si": 41.0}, "how_its_cells_were_made": "Learned potentials (NEPs) cooled 6 melts of about 137 atoms (starting temperature 2900 to 3500 K) at 6.3 to 7.7 K/ps, at the stated density. Of several coolings of each, the amorphous one of lowest energy was annealed by the learned potential PET-MAD. The amorphous ones were 4 from NEP89 and 2 from the NEP fitted to PBEsol. VASP, in r²SCAN+rVV10 without spin, then relaxed each glass's atoms at 0 K. Springs hindered gas molecules from forming while it was hot. The density is an input. So fast a quench leaves far more dangling bonds than a real film has, and the composition may really crystallise or unmix.", "cell": "Number 1 of 6. One cell's values scatter about the glass's.", "atoms_in_the_cell": {"H": 53, "N": 29, "Si": 57}, "structure": {"method": "A learned potential's quench, last relaxed in r²SCAN+rVV10 by our DFT code.", "cubic_cell_side_angstrom": 11.639, "positions_angstrom": {"H": [[1.81, 5.85, 3.46], [10.01, 4.07, 7.88], [0.74, 7.81, 6.03], [4.13, 5.44, 3.18], [1.99, 5.92, 8.61], [4.11, 3.88, 6.13], [10.34, 11.37, 4.27], [9.78, 2.05, 5.99], [6.67, 11.06, 11.41], [1.12, 9.61, 5.6], [8.96, 9.69, 3.31], [6.17, 4.74, 5.24], [6.83, 7.24, 11.2], [3.97, 6.84, 8.55], [1.12, 10.1, 0.18], [3.13, 9.72, 3.72], [6.26, 1.05, 3.04], [7.77, 9.3, 10.53], [8.56, 0.44, 2.74], [2.54, 7.85, 6.83], [5.55, 2.1, 5.04], [5.5, 4.84, 7.89], [3.52, 6.07, 5.48], [0.33, 3.04, 6.11], [11.5, 7.3, 9.23], [9.1, 7.49, 11.59], [9.6, 11.08, 10.03], [5.55, 2.58, 7.1], [5.03, 3.22, 3.16], [8.12, 2.17, 6.85], [11.22, 8.09, 0.46], [9.93, 7.6, 2.2], [11.06, 9.25, 10.57], [8.81, 0.44, 0.51], [3.75, 1.79, 2.13], [2.35, 3.55, 2.77], [3.47, 1.58, 6.16], [7.21, 10.56, 1.94], [5.37, 9.03, 10.36], [10.87, 1.66, 8.06], [1.95, 0.57, 3.04], [11.36, 9.41, 3.35], [5.12, 6.37, 10.77], [2.05, 7.73, 4.45], [6.86, 5.21, 9.68], [8.32, 5.42, 0.09], [1.8, 1.88, 7.9], [1.86, 2.01, 4.57], [2.83, 8.73, 0.49], [2.57, 11.3, 4.88], [7.35, 10.78, 9.3], [2.28, 4.2, 4.74], [9.22, 9.6, 1.02]], "N": [[7.86, 5.41, 7.14], [7.34, 9.57, 6.65], [8.06, 6.4, 4.44], [0.17, 10.82, 8.61], [9.38, 4.85, 2.59], [9.8, 4.48, 5.31], [10.22, 6.68, 6.94], [10.95, 6.71, 4.16], [7.4, 7.93, 1.99], [2.31, 8.79, 9.27], [2.64, 10.81, 7.4], [5.01, 0.1, 8.53], [0.44, 0.46, 6.11], [7.72, 2.76, 1.29], [8.15, 2.75, 3.92], [10.96, 2.11, 3.92], [4.94, 9.33, 1.56], [7.6, 0.2, 5.12], [6.23, 9.39, 4.08], [9.13, 6.25, 9.39], [6.8, 7.6, 8.66], [5.94, 7.22, 6.01], [4.72, 9.09, 7.59], [9.67, 8.95, 8.39], [9.45, 11.37, 7.14], [5.05, 11.2, 5.83], [10.07, 9.07, 5.61], [6.68, 5.06, 2.51], [2.65, 11.39, 10.13]], "Si": [[4.36, 10.74, 7.32], [3.84, 6.23, 11.52], [4.16, 10.89, 1.4], [6.57, 10.48, 5.35], [9.15, 1.88, 0.75], [7.3, 2.39, 9.61], [3.37, 8.08, 8.02], [3.24, 8.24, 3.74], [10.96, 4.48, 1.87], [3.83, 7.96, 1.48], [0.47, 6.2, 2.93], [6.97, 6.66, 3.09], [0.98, 1.57, 0.64], [5.61, 0.41, 0.07], [11.05, 0.32, 7.49], [1.86, 10.47, 8.9], [9.1, 9.67, 6.92], [6.49, 9.36, 2.37], [4.49, 1.08, 5.21], [9.57, 5.08, 6.89], [2.69, 2.84, 1.5], [3.43, 0.56, 3.17], [2.93, 4.78, 5.95], [3.83, 2.97, 9.73], [1.78, 3.16, 8.67], [0.69, 7.11, 0.63], [9.56, 5.67, 4.09], [6.68, 8.34, 10.24], [9.52, 2.88, 10.3], [5.04, 4.53, 2.43], [1.67, 10.91, 5.98], [10.2, 7.3, 8.54], [8.96, 8.15, 1.25], [6.74, 0.32, 8.64], [2.12, 11.2, 0.14], [7.56, 6.06, 8.7], [5.63, 3.42, 8.32], [10.49, 10.04, 9.47], [1.27, 5.09, 7.55], [10.18, 9.92, 4.1], [5.43, 7.83, 4.46], [6.24, 8.36, 7.26], [7.62, 1.12, 3.66], [7.95, 3.87, 2.56], [9.65, 2.87, 4.79], [0.53, 1.92, 5.17], [11.57, 5.1, 11.37], [4.35, 3.89, 0.24], [11.02, 2.21, 2.18], [0.28, 2.93, 10.42], [6.4, 2.58, 0.16], [4.14, 0.66, 9.92], [8.03, 0.7, 6.76], [6.99, 5.86, 5.74], [10.97, 7.57, 5.68], [2.31, 7.81, 10.71], [9.39, 5.18, 10.73]]}}, "density": {"method": "It's an input.", "g_per_cm3": 2.17}, "pressure": {"method": "The static pressure at that density, in r²SCAN+rVV10 by our DFT code.", "known_error": "It was within 1.5 GPa of VASP's in 19 films. It depends on the quench, and isn't a prediction of a deposited film's stress.", "gpa": 3.0}, "thermal_conductivity": {"method": "Calculated by the harmonic theory of Allen and Feldman, in r²SCAN+rVV10 without spin, by our plane-wave PAW DFT code. That relaxed the cell's atoms again at its volume, to 0.003 eV/Å, and found its force constants by perturbation theory, at 500 eV and the k-point (¼, ¼, ¼). They were interpolated to 4×4×4 wavevectors, with the long-ranged forces of the Born charges. A mode's diffusivity sums its couplings to the others by the heat flux, and we gave that sum's delta function a Gaussian's standard deviation of 1.4 meV, which is four spacings of the lower half of the modes. The modes have Bose–Einstein statistics, and the structure is frozen at every temperature. Anharmonicity, the long free paths of sound waves, any electrons' heat and a film's interfaces are left out.", "known_error": "It failed its check, and can read far too low. For 17 films of silicon nitride, silicon and carbon at room temperature, it gave a median 0.7 of the measured value, and 0.4 to 1.0 for eight in ten. It told them apart no better than one constant does. Hydrogenated silicon came out at a third of the measured value, and a bulk diamond-like carbon at under a tenth. Three carbon films read 0.8 to 1.5 at room temperature, and 0.4 to 0.9 at 100 K.", "at_300_k_w_per_m_k": 0.62, "along_x_y_and_z_at_300_k_w_per_m_k": [0.657, 0.596, 0.608], "by_temperature_w_per_m_k": {"100 K": 0.315, "150 K": 0.432, "200 K": 0.514, "250 K": 0.575, "300 K": 0.62, "400 K": 0.683, "500 K": 0.721, "600 K": 0.745}}, "dielectric_response": {"method": "Perturbation theory in r²SCAN+rVV10 by our DFT code, on a shifted 2×2×2 mesh, with the ions' part from the harmonic modes at Γ. One soft mode can dominate that part in a cell.", "known_error": "These weren't checked against measurements, and defect levels in a quenched cell's gap can inflate them. In 16 cells the electronic constant was a median 7% above that of a method in VASP, and the static one 11%.", "electronic_dielectric_constant": 6.35, "static_dielectric_constant": 9.35, "mean_born_charges_e": {"H": -0.5, "N": -2.83, "Si": 1.91}}, "run_times": ["r²SCAN+rVV10 relaxation, perturbation theory with a field and Allen–Feldman sums in our DFT code (139 atoms): 1,888 s on 16 vCPUs (AMD EPYC)."]}